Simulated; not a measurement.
{"step": "SiCl(CH3)2* → SiClCH3* + CH3*", "face": "Ni(111)", "about": "Part of a network of reactions for the thermal atomic layer deposition of Ni on itself. The slab was cut from the crystal at rev-vdW-DF2's lattice (a = 3.497 Å), and is 6.1 Å thick, with its lowest 50% of atoms held. It's a magnet in rev-vdW-DF2, with up to 0.7 μB on an atom, and the learned potentials that proposed its structures take no spin. In rev-vdW-DF2's tests of this slab with Cl, CO and an adatom, a finer k-mesh than the energies' moved an energy of adsorption by up to 0.01 eV (0.8%), a wider cell (where the site was the same) by 0.007 eV (0.4%), and more held layers by 0.01 eV (0.6%), where the percentages are of those energies' mean size. r²SCAN+rVV10 makes the clean slab a stronger magnet than rev-vdW-DF2 does (0.81 μB an atom against 0.65), and can stand apart on it: counted from CH₄ and H₂, it puts a C atom 0.48 eV higher, against at most 0.13 on the pure metals without spin.", "method": "Plane-wave PAW DFT in our DFT code. rev-vdW-DF2 made the structures and vibrations, from starts that learned potentials proposed, and r²SCAN+rVV10, optB88-vdW and RPBE are single points on those structures. optB88-vdW is close kin to rev-vdW-DF2, so their agreement shows little, and RPBE has no dispersion, so it binds large fragments too weakly. A star marks what is adsorbed. Each fragment is alone in its cell on a clean face, where a film that grows is crowded and rough. Energies are electronic, with no zero-point energy unless they say so. The slab is Ni64, with its lowest 32 atoms held, in a cell of 0.85 nm² by 22.5 Å, with a dipole correction. Its k-mesh is 2×2 shifted for structures and 3×3 shifted for energies, which are extrapolated from a Gaussian smearing of 0.2 eV. Each energy had a search for lower electronic states. rev-vdW-DF2's also tested for a magnet, and the other methods have spin only where it found one. Wavenumbers are with the slab held still, so by the reduced mass the stretch of a bond to one of its atoms is too low, by up to about half where that atom is much the lighter. Reactants and products are each at their lowest found, and apart, from runs that aren't among those timed here. Atoms count as bonded within 1.22 times the sum of their covalent radii plus 0.1 Å, and hollows of different stacking aren't told apart.", "search": "The learned potential PET-MAD began 18 scans and 40 guesses with the bonds half made, and refined the lowest, which it also tried at 24 other places. Another learned potential climbed from 32 copies of the lowest tops. DFT tried 2 of the lowest paths, and a lower one may exist. Moves between sites and conformers are taken to be faster than the step. One calculator jumped between all these structures, which is the likely cause of any warning on its trajectory's energy.", "known_errors": ["Against 15 barriers of small molecules on Ru, Rh, Ir and NiAl, derived from measurements (three are those of functionals that match molecular beams, one of them RPBE), the mean absolute error was 0.41 eV (46% of the mean size) in rev-vdW-DF2, 0.50 (55%) in r²SCAN+rVV10, 0.35 (39%) in optB88-vdW and 0.16 (18%) in RPBE. On average rev-vdW-DF2 put the 7 from the gas 0.56 eV (77%) too low, the 5 splittings on the surface 0.29 eV (31%) too low and the 3 recombinations 0.28 eV (22%) too high. In rev-vdW-DF2, 29 differences between them of over 0.2 eV (0.87 on average) were 58% off, and 86% had the right sign. So rev-vdW-DF2 missed our pass mark (0.2 eV and 25%, with differences under 50% off and 85% right in sign). RPBE met it. Trends between faces are barely tested. No measured case had a halogen, a precursor or a large ligand, or was on Mo or a silicide.", "A random 162 steps were searched again on PET-MAD alone, about three times as hard and from another seed. In rev-vdW-DF2 its top was over 0.1 eV lower (about 14% of a typical barrier) in 24, and that much higher in 11. Only 10 of the lower ones were converged saddles that lead to the products, and those were at most 0.5 eV lower.", "As a test of the program alone, VASP made r²SCAN+rVV10 single points on the same structures for 1099 steps of smaller fragments without spin. Its barriers differed from our DFT code's by a mean 0.004 eV (0.6% of their mean size), and by at most 0.03."], "outcome": "The top is a saddle that was converged on DFT's forces, with a negative curvature along its mode. DFT relaxations from its two sides gave the structures before and after it. Those could stop at 0.05 eV/Å, so either may be a shelf and no true minimum.", "top_above_the_reactants_eV": {"rev-vdW-DF2": 0.51, "r²SCAN+rVV10": 0.51, "optB88-vdW": 0.62, "RPBE": 0.72, "range": "0.21 eV, 36% of their mean size (0.11 eV without RPBE)"}, "reaction_energy_eV": {"rev-vdW-DF2": -0.07, "r²SCAN+rVV10": -0.09, "optB88-vdW": 0.08, "RPBE": 0.17, "range": "0.26 eV, 254% of their mean size (0.17 eV without RPBE)", "signs": "differ"}, "rates": {"about": "By transition-state theory, at kT/h over the highest in free energy of the top and the two sides, with no tunnelling, diffusion or count of equivalent paths. Where two fragments meet, a constant is per site, and is to be multiplied by both coverages. The adsorbate's atoms vibrate harmonically on a rigid slab, with imaginary modes and those under 50 cm⁻¹ raised to that, which understates the entropy of what is loosely bound.", "°C": [200, 300, 400], "forward": {"rev-vdW-DF2_zero_point_change_to_the_top_eV": -0.05, "rev-vdW-DF2_prefactor_over_the_top_at_300_°C_per_s": "1.5e+12", "log10_rate_constant_per_s": {"rev-vdW-DF2": [7.2, 8.1, 8.7], "r²SCAN+rVV10": [7.2, 8.1, 8.7], "optB88-vdW": [6.0, 7.1, 7.9], "RPBE": [5.0, 6.3, 7.2], "range": [2.2, 1.8, 1.5], "range_without_RPBE": [1.2, 1.0, 0.8]}}, "backward": {"rev-vdW-DF2_zero_point_change_to_the_top_eV": 0.04, "rev-vdW-DF2_prefactor_over_the_top_at_300_°C_per_s": "2.4e+12", "log10_rate_constant_per_s": {"rev-vdW-DF2": [5.7, 6.9, 7.7], "r²SCAN+rVV10": [5.6, 6.8, 7.6], "optB88-vdW": [6.2, 7.2, 8.0], "RPBE": [6.1, 7.2, 8.0], "range": [0.6, 0.4, 0.4], "range_without_RPBE": [0.6, 0.4, 0.4]}}}, "in_rev-vdW-DF2": {"apart": {"SiCl(CH3)2*": "Si to 1 Ni; Cl to 1 Ni", "CH3*": "C to 3 Ni", "SiClCH3*": "Si to 4 Ni; Cl to 1 Ni"}, "along_the_path": {"before": {"eV_against_the_top_on_the_structures_mesh": -0.5, "parting_C1–Si5_Å": 1.89, "bonded": "Si to 3 Ni; Cl to 1 Ni"}, "top": {"eV_against_the_top_on_the_structures_mesh": 0.0, "parting_C1–Si5_Å": 2.33, "bonded": "C to 1 Ni; Si to 3 Ni; Cl to 1 Ni"}, "after": {"eV_against_the_top_on_the_structures_mesh": -0.16, "parting_C1–Si5_Å": 2.88, "bonded": "C to 2 Ni; H to 1 Ni; Si to 3 Ni; Cl to 1 Ni"}}, "at_the_top": {"bonds_to_the_slab_Å": {"C1–Ni(s)": [2.06], "Si5–Ni(s)": [2.18, 2.19, 2.57], "Cl10–Ni(s)": [2.46]}, "own_bonds_Å": {"C1–Si5": 2.33, "Si5–C6": 1.88, "Si5–Cl10": 2.2}, "bader_charge_e": 0.18, "bader_charges_e": {"C1": -0.36, "Si5": 1.77, "C6": -0.71, "Cl10": -0.68}, "work_function_eV": {"clean": 5.33, "with_it": 4.55}, "d_band_centre_of_the_bonded_atoms_when_clean_eV": -1.46, "moment_of_the_cell_μB": {"clean": 41.45, "with_it": 40.36}, "largest_move_of_a_slab_atom_Å": 0.25, "wavenumbers_cm-1": "164i 41 75 103 134 164 169 189 206 229 301 368 385 643 691 704 767 774 1209 1223 1339 1381 1391 1398 2667 2909 2940 3001 3024 3030", "structure_Å": "C1 0.00 0.00 2.12; H2 0.72 0.84 1.92; H3 -0.90 0.46 2.56; H4 0.55 -0.55 2.91; Si5 -0.78 -2.17 1.83; C6 -1.83 -2.13 3.38; H7 -2.16 -3.16 3.59; H8 -1.27 -1.75 4.25; H9 -2.72 -1.51 3.20; Cl10 1.03 -3.19 2.56; Ni(s) -0.30 -0.75 0.23; Ni(s) -1.59 -3.02 -0.01; Ni(s) 0.94 -3.00 0.11"}}, "run_times": ["a search for a fragment's poses with the learned potential PET-MAD (74 atoms): 949 s on 16 vCPUs (Intel Xeon).", "a search for a step's saddles with the learned potential PET-MAD (74 atoms): 1,591 s on 16 vCPUs (AMD EPYC).", "rev-vdW-DF2 search for a saddle and its ends in our DFT code, with the learned potential PET-MAD choosing the steps, 2 runs (74 atoms): 455 to 683 s each on 16 vCPUs (AMD EPYC).", "rev-vdW-DF2 relaxation of a slab in our DFT code (64 atoms): 78 s on 16 vCPUs (AMD EPYC).", "rev-vdW-DF2 single point on a slab in our DFT code, with a search for lower electronic states, 3 runs (64 to 74 atoms): 145 to 290 s each on 16 vCPUs (AMD EPYC, Intel Xeon).", "r²SCAN+rVV10 single point on a slab in our DFT code, with a search for lower electronic states, 2 runs (64 to 74 atoms): 550 to 745 s each on 16 vCPUs (AMD EPYC, Intel Xeon).", "optB88-vdW single point on a slab in our DFT code, with a search for lower electronic states, 2 runs (64 to 74 atoms): 158 to 326 s each on 16 vCPUs (AMD EPYC, Intel Xeon).", "RPBE single point on a slab in our DFT code, with a search for lower electronic states, 2 runs (64 to 74 atoms): 297 to 316 s each on 16 vCPUs (Intel Xeon).", "searches for saddles and their ends with a learned potential, and not DFT (74 atoms): 19 s on one shared H100.", "rev-vdW-DF2 force constants of an adsorbate by finite differences in our DFT code, 2 runs (74 atoms): 2,093 to 2,210 s each on 16 vCPUs (Intel Xeon)."]}